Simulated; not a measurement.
{"series": "Selective deposition: a molecule's loss from a layer of aniline on bare Ru(0001), by each co-reactant", "what_changes": "the co-reactant", "about": "These values are gathered from the members' own records, and the series may have further members that aren't given here. A pair of members is compared in the methods that have both. The methods disagree on it if two put it in opposite orders, each by more than any stated margin, and it's otherwise too close to tell if one is within that margin. Signs are counted likewise. A percentage is null where the mean size is within the margin. Agreement between methods doesn't show that they're right.", "quantities": [{"quantity": "the energy of the fastest reaction's top, from the reactants, in eV", "methods_and_checks": ["Each member is the first loss from one small, full layer, of a molecule from its better-held half (or of the nearest pairs, for a disulfide). A molecule's going back as it came is left out of the losses by heat. Which sorts were searched depends on what lies near those molecules, such as a proton of the face's, so a difference between members may be their packings' doing. A lower path, or another reaction altogether, may exist. Plane-wave PAW DFT on slabs in the DFT code. Learned potentials proposed the structures, r²SCAN+rVV10 converged them, and any other method is a single point on those. Energies have no zero-point terms. The fastest of the searched reactions is taken for each member, by transition-state theory at 250 °C and 10 Pa, so its sort can change along the series. No rate can exceed the gas's collisions with a site. A star marks what is bound to the surface, and an amorphous face is one small patch, whose sites may not be typical. A product can fall back until its by-product leaves, or until a further step uses it up, which is assumed to take a second. An H atom that splits off an arriving molecule on a metal is assumed not to return. This method's transition states missed our check against measurements: r²SCAN+rVV10 put 18 of 19, mostly of small molecules on silicon and metals, lower against the gas than experiments do, and was off by 0.38 eV on average (76% of their mean size, or 3.7 decades in a rate at 250 °C), and rev-vdW-DF2 by 0.30 eV (59%). A second check judged r²SCAN+rVV10's mean errors by pass marks that we fixed beforehand. Its measurements are mostly of small molecules, and its desorptions mostly of weakly bound ones, near 200 K. The 55 free-energy barriers to desorption from metals were 22% off, mostly too high, which passes, but is no better than guessing one value for all (rev-vdW-DF2 was 30% off, mostly too low, and misses). Without Au and Ag r²SCAN+rVV10's error is 32%, which would miss. The 31 on bare oxides and graphite were 18% off, which passes (rev-vdW-DF2 was 29% off, and misses). The 20 prefactors of desorption were 1.5 decades off, mostly too high, which only just passes, but is no better than guessing one value for all. The 16 free-energy barriers to a first reaction on metals were 26% off, mostly too low, which misses (rev-vdW-DF2 was 26% off, mostly too low, and misses). The 14 free-energy barriers to a layer's decomposition on metals were 51% off, mostly too high, which misses, and is no better than guessing one value for all (rev-vdW-DF2 was 50% off, and misses). The worst was four times too high, in a perfect layer that left its fragments no free site, and 3 more layers gave no value. The 10 chances that a precursor reacts at a collision were 4.2 decades off, too high in 8, which misses, and is no better than guessing one value for all (rev-vdW-DF2 was 4.0 decades off, too high in 8, and misses). About half of those references are our estimates from the dose that saturates a face, whereas the calculation is for its best site. The 12 chances that H₂ or CH₄ reacts at a collision with a metal were 1.6 decades off, too high in 12, which passes (rev-vdW-DF2 was 1.0 decades off, too high in 10, and passes). The 43 full layers' densities were 27% off, which misses. On metals the outcome was right for 42 of 43 molecules that react on heating, and 18 of 27 that leave whole, which misses. Another 5 of its slowest cases hadn't ended. No rate was checked for a precursor of Mo, Ru or Hf, on a native oxide, or for any precursor on a layer. These are calculated steps on ideal slabs, and no forecast of whether or where a film grows, even where the methods agree. A rule that we built on such steps called 22 of 50 published cases of selective deposition rightly (44%), where always saying “no selectivity” gets 25."], "members": [{"member": "H₂ [hydrogen]", "note": "C₆H₆N* + H₂ → aniline + H*. In r²SCAN+rVV10 its products lie 2.00 eV above that top, which can matter more to its rate. Its cell is the wider one. The layer is crowded, in that its weakest molecule gains 0.5 eV less than a lone one in r²SCAN+rVV10. Any one molecule's loss can relieve that, so a fast loss may only thin the layer. ", "rev-vdW-DF2": -0.07, "optB88-vdW": 0.04}, {"member": "NH₃ [ammonia]", "note": "C₆H₆N* + NH₃ → aniline + NH₂*. Its cell is the wider one. The layer is crowded, in that its weakest molecule gains 0.5 eV less than a lone one in r²SCAN+rVV10. Any one molecule's loss can relieve that, so a fast loss may only thin the layer. ", "rev-vdW-DF2": -0.57, "optB88-vdW": -0.53}]}, {"quantity": "the fastest reaction's barrier from the bound molecule, in eV", "methods_and_checks": ["Each member is the first loss from one small, full layer, of a molecule from its better-held half (or of the nearest pairs, for a disulfide). A molecule's going back as it came is left out of the losses by heat. Which sorts were searched depends on what lies near those molecules, such as a proton of the face's, so a difference between members may be their packings' doing. A lower path, or another reaction altogether, may exist. Plane-wave PAW DFT on slabs in the DFT code. Learned potentials proposed the structures, r²SCAN+rVV10 converged them, and any other method is a single point on those. Energies have no zero-point terms. The fastest of the searched reactions is taken for each member, by transition-state theory at 250 °C and 10 Pa, so its sort can change along the series. No rate can exceed the gas's collisions with a site. A star marks what is bound to the surface, and an amorphous face is one small patch, whose sites may not be typical. A product can fall back until its by-product leaves, or until a further step uses it up, which is assumed to take a second. An H atom that splits off an arriving molecule on a metal is assumed not to return. This method's transition states missed our check against measurements: r²SCAN+rVV10 put 18 of 19, mostly of small molecules on silicon and metals, lower against the gas than experiments do, and was off by 0.38 eV on average (76% of their mean size, or 3.7 decades in a rate at 250 °C), and rev-vdW-DF2 by 0.30 eV (59%). A second check judged r²SCAN+rVV10's mean errors by pass marks that we fixed beforehand. Its measurements are mostly of small molecules, and its desorptions mostly of weakly bound ones, near 200 K. The 55 free-energy barriers to desorption from metals were 22% off, mostly too high, which passes, but is no better than guessing one value for all (rev-vdW-DF2 was 30% off, mostly too low, and misses). Without Au and Ag r²SCAN+rVV10's error is 32%, which would miss. The 31 on bare oxides and graphite were 18% off, which passes (rev-vdW-DF2 was 29% off, and misses). The 20 prefactors of desorption were 1.5 decades off, mostly too high, which only just passes, but is no better than guessing one value for all. The 16 free-energy barriers to a first reaction on metals were 26% off, mostly too low, which misses (rev-vdW-DF2 was 26% off, mostly too low, and misses). The 14 free-energy barriers to a layer's decomposition on metals were 51% off, mostly too high, which misses, and is no better than guessing one value for all (rev-vdW-DF2 was 50% off, and misses). The worst was four times too high, in a perfect layer that left its fragments no free site, and 3 more layers gave no value. The 10 chances that a precursor reacts at a collision were 4.2 decades off, too high in 8, which misses, and is no better than guessing one value for all (rev-vdW-DF2 was 4.0 decades off, too high in 8, and misses). About half of those references are our estimates from the dose that saturates a face, whereas the calculation is for its best site. The 12 chances that H₂ or CH₄ reacts at a collision with a metal were 1.6 decades off, too high in 12, which passes (rev-vdW-DF2 was 1.0 decades off, too high in 10, and passes). The 43 full layers' densities were 27% off, which misses. On metals the outcome was right for 42 of 43 molecules that react on heating, and 18 of 27 that leave whole, which misses. Another 5 of its slowest cases hadn't ended. No rate was checked for a precursor of Mo, Ru or Hf, on a native oxide, or for any precursor on a layer. These are calculated steps on ideal slabs, and no forecast of whether or where a film grows, even where the methods agree. A rule that we built on such steps called 22 of 50 published cases of selective deposition rightly (44%), where always saying “no selectivity” gets 25."], "members": [{"member": "H₂ [hydrogen]", "note": "C₆H₆N* + H₂ → aniline + H*. In r²SCAN+rVV10 its products lie 2.00 eV above that top, which can matter more to its rate. Its cell is the wider one. The layer is crowded, in that its weakest molecule gains 0.5 eV less than a lone one in r²SCAN+rVV10. Any one molecule's loss can relieve that, so a fast loss may only thin the layer. ", "r²SCAN+rVV10": 0.4, "rev-vdW-DF2": 0.33, "optB88-vdW": 0.35}, {"member": "NH₃ [ammonia]", "note": "C₆H₆N* + NH₃ → aniline + NH₂*. Its cell is the wider one. The layer is crowded, in that its weakest molecule gains 0.5 eV less than a lone one in r²SCAN+rVV10. Any one molecule's loss can relieve that, so a fast loss may only thin the layer. ", "rev-vdW-DF2": 0.29, "optB88-vdW": 0.32}]}, {"quantity": "the fastest reaction's effective free-energy barrier G at 250 °C and 10 Pa, in eV, such that its rate for a site is (kT/h) exp(−G/kT)", "methods_and_checks": ["Each member is the first loss from one small, full layer, of a molecule from its better-held half (or of the nearest pairs, for a disulfide). A molecule's going back as it came is left out of the losses by heat. Which sorts were searched depends on what lies near those molecules, such as a proton of the face's, so a difference between members may be their packings' doing. A lower path, or another reaction altogether, may exist. Plane-wave PAW DFT on slabs in the DFT code. Learned potentials proposed the structures, r²SCAN+rVV10 converged them, and any other method is a single point on those. Energies have no zero-point terms. The fastest of the searched reactions is taken for each member, by transition-state theory at 250 °C and 10 Pa, so its sort can change along the series. No rate can exceed the gas's collisions with a site. A star marks what is bound to the surface, and an amorphous face is one small patch, whose sites may not be typical. A product can fall back until its by-product leaves, or until a further step uses it up, which is assumed to take a second. An H atom that splits off an arriving molecule on a metal is assumed not to return. This method's transition states missed our check against measurements: r²SCAN+rVV10 put 18 of 19, mostly of small molecules on silicon and metals, lower against the gas than experiments do, and was off by 0.38 eV on average (76% of their mean size, or 3.7 decades in a rate at 250 °C), and rev-vdW-DF2 by 0.30 eV (59%). A second check judged r²SCAN+rVV10's mean errors by pass marks that we fixed beforehand. Its measurements are mostly of small molecules, and its desorptions mostly of weakly bound ones, near 200 K. The 55 free-energy barriers to desorption from metals were 22% off, mostly too high, which passes, but is no better than guessing one value for all (rev-vdW-DF2 was 30% off, mostly too low, and misses). Without Au and Ag r²SCAN+rVV10's error is 32%, which would miss. The 31 on bare oxides and graphite were 18% off, which passes (rev-vdW-DF2 was 29% off, and misses). The 20 prefactors of desorption were 1.5 decades off, mostly too high, which only just passes, but is no better than guessing one value for all. The 16 free-energy barriers to a first reaction on metals were 26% off, mostly too low, which misses (rev-vdW-DF2 was 26% off, mostly too low, and misses). The 14 free-energy barriers to a layer's decomposition on metals were 51% off, mostly too high, which misses, and is no better than guessing one value for all (rev-vdW-DF2 was 50% off, and misses). The worst was four times too high, in a perfect layer that left its fragments no free site, and 3 more layers gave no value. The 10 chances that a precursor reacts at a collision were 4.2 decades off, too high in 8, which misses, and is no better than guessing one value for all (rev-vdW-DF2 was 4.0 decades off, too high in 8, and misses). About half of those references are our estimates from the dose that saturates a face, whereas the calculation is for its best site. The 12 chances that H₂ or CH₄ reacts at a collision with a metal were 1.6 decades off, too high in 12, which passes (rev-vdW-DF2 was 1.0 decades off, too high in 10, and passes). The 43 full layers' densities were 27% off, which misses. On metals the outcome was right for 42 of 43 molecules that react on heating, and 18 of 27 that leave whole, which misses. Another 5 of its slowest cases hadn't ended. No rate was checked for a precursor of Mo, Ru or Hf, on a native oxide, or for any precursor on a layer. These are calculated steps on ideal slabs, and no forecast of whether or where a film grows, even where the methods agree. A rule that we built on such steps called 22 of 50 published cases of selective deposition rightly (44%), where always saying “no selectivity” gets 25."], "members": [{"member": "H₂ [hydrogen]", "note": "C₆H₆N* + H₂ → aniline + H*. In r²SCAN+rVV10 its products lie 2.00 eV above that top, which can matter more to its rate. In r²SCAN+rVV10 that rate is 10^-10.3 s⁻¹. Its cell is the wider one. The layer is crowded, in that its weakest molecule gains 0.5 eV less than a lone one in r²SCAN+rVV10. Any one molecule's loss can relieve that, so a fast loss may only thin the layer. ", "r²SCAN+rVV10": 2.42, "rev-vdW-DF2": 2.16, "optB88-vdW": 2.04}, {"member": "NH₃ [ammonia]", "note": "C₆H₆N* + NH₃ → aniline + NH₂*. In r²SCAN+rVV10 that rate is 10^-13.9 s⁻¹. Its cell is the wider one. The layer is crowded, in that its weakest molecule gains 0.5 eV less than a lone one in r²SCAN+rVV10. Any one molecule's loss can relieve that, so a fast loss may only thin the layer. ", "r²SCAN+rVV10": 2.79, "rev-vdW-DF2": 2.48, "optB88-vdW": 2.28}]}]}